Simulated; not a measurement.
{"formula": "Li2ReO3", "space_group": "R-3c", "property": "altermagnetism and spin splitting", "method": {"name": "r²SCAN", "program": "dft", "known_error": "Its classing of a given order agreed with a second analysis for all 137 antiferromagnets in our tests, and r²SCAN overstated the largest splitting by 40% in the one metal that we set against photoemission (Yang et al., arXiv:2405.12575)."}, "notes": ["In the calculated order, spins are opposed in all of the Re–Re pairs at 3.78 Å and in none at 4.96 Å. The real crystal's pattern can be another.", "The remaining notes are on the crystal's structure and ground state.", "A measured crystal that otherwise matches it is reported with a distortion to a lower symmetry, which the calculated one lacks.", "A real form can lie above another if it is made at high pressure or temperature. DFT can also misrank two forms, as r²SCAN puts rutile above anatase, and hcp Co above bcc.", "With spin–orbit coupling a gap in r²SCAN is usually too narrow, so it needn't be nearer the real one than the gap without.", "The magnetic orders were compared without spin–orbit coupling, which is strong on Re, and can change which is lowest.", "r²SCAN can choose the wrong magnetic order, or give one to a crystal that really has none."], "caution": "The crystal's structure or ground state is in some doubt; see the notes after the results.", "values": {"is_altermagnet": true, "largest_spin_moment_within_a_sphere_μB": 1.27, "wave_type": "g", "mean_splitting_in_the_top_1_eV_of_filled_states_eV": 0.039, "mean_splitting_in_the_bottom_1_eV_of_empty_states_eV": 0.047, "largest_splitting_in_those_filled_states_eV": 0.258, "is_clearly_below_other_sorts_of_order": true, "best_other_order_less_best_altermagnet_meV_per_magnetic_atom": 83}, "structure": {"cell": {"a": 4.959, "c": 14.816}, "sites": [["Li", "12c", 0, 0, 0.1756], ["Re", "6b", 0, 0, 0], ["O", "18e", 0.3515, 0, 0.25]], "relaxed_in": "r²SCAN", "starting_structure": "a measured one from the Crystallography Open Database"}, "ground_state": {"method": "r²SCAN", "program": "dft", "energy_above_hull_meV_per_atom": 123, "magnetic_order": "antiferromagnetic"}, "notes_on_the_results": {"notes": ["It is an altermagnet, of g-wave type. No translation or inversion takes one spin's atoms to the other's, but a twofold rotation does. So the two spins' bands are split, with a sign that changes across four surfaces through Γ. Of the orders that were searched, the best that isn't an altermagnet lies 83 meV per Re higher. That compares the best order of each sort on the structure and k-points of the search's rougher runs, and so leaves out what each gains by relaxing. An order that alternates from cell to cell is no altermagnet. For each of the 3 distinct ways to double the cell, the one that is most like this order was also run, with no atom moved from this order's own relaxed structure. The lowest of those, which alternates across the (012) planes, lies 94 meV per Re higher. The energy that is given for the best other order counts the lowest of the doubled cells too.", "The splittings leave out spin–orbit coupling, and are between each band and the same band of the other spin at its k-point. A mean splitting is over a mesh of 1,009 k-points that is skewed to keep off the planes where symmetry allows no splitting. The largest splitting found in the top 1 eV of the filled states is 0.26 eV, between −0.62 and −0.36 eV from the valence top, at a point near k = (0.26, 0.24, 1.22). Bands are paired in order of energy, which understates a splitting where they cross. Here k is in the reciprocal axes of the conventional cell. Spin–orbit coupling can quench or turn the moments of Re, so the real order is unsure.", "The remaining notes are on the crystal's structure and ground state.", "The crystal's relaxation began in space group R3c with 12 atoms in the primitive cell, and ended within 0.03 Å of the higher symmetry of space group R-3c.", "Another structure of this formula, one built by analogy with a form of Li₂MnO₃, in space group C2/m, lies 96 meV per atom below the crystal.", "Without a U, the gap in r²SCAN of a compound with moments on an open d shell can be several times too narrow."]}, "run_times": {"this_property": ["r²SCAN single point with band energies (12 atoms, 432 k-points, bands at 504 k-points, spin-polarised): 19 s on 16 vCPUs (AMD EPYC).", "r²SCAN single point, 2 runs (spin-polarised): 12 s (12 atoms, 200 k-points) and 17 s (24 atoms, 100 k-points) on 4 vCPUs (AMD EPYC).", "r²SCAN single point, 2 runs (24 atoms, 100 k-points, spin-polarised): 10 s each on 16 vCPUs (AMD EPYC).", "Together these used 12 vCPU-minutes."]}}